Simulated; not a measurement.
{"compound": "Re(C6H5O)(CO)3", "formula": "C9H5O4Re", "g_per_mol": 363.3, "ligands_with_charges_guessed_from_their_bond_lengths": {"C6H5O": "[O-]C=C1C=CC=C1, bound by 5 C", "CO": "[C-]#[O+], bound by 1 C"}, "crystal": "The start is a measured structure (at 100 K, Romanov et al., 2012, doi:10.1107/S0108270112005562; COD 2018423). As it's used here, it's in P2_1/c and is made of molecules, with 4 C9H5O4Re in a primitive cell.", "method": "Plane-wave PAW DFT in VASP 6.6.1, at 520 eV, without spin–orbit coupling. rev-vdW-DF2 relaxed the crystal, with its cell and in its starting symmetry unless a mode at Γ proved clearly unstable, and the free molecule. r²SCAN-D4, r²SCAN+rVV10 and, in all but the dearest crystals, PBE0-D4 are single points on those structures. The compound is taken to stay this crystal and to evaporate whole: melting, other crystal forms, the loss of a ligand and decomposition weren't calculated, so a value doesn't show that it can be sublimed. Each molecule is in a cube that keeps it over 9 Å from its images, with a dipole correction. The crystal's k-mesh is 2×2×2 for its energies, in a primitive cell of 8.1×9.7×11.5 Å. PBE0's exact exchange is cut off at 7 Å in both phases. No larger or smaller molecule was tried in the vapour. Every method shares rev-vdW-DF2's harmonic vibrations. The crystal has no thermal expansion or disorder, which overstates the entropy of sublimation and the pressure. The gas is ideal, with one conformer and any mirror image. Above its melting point the real pressure is the liquid's, which is lower. The vibrations come from finite differences, of 0.007 Å in the gas and 0.007 Å in the crystal, in a cell of 152 atoms at one k-point, with Phonopy and no dipole–dipole correction. Imaginary modes count as real, and none as under 8 cm⁻¹. By our own approximation, each group that can turn has a weak further spring, so that its entropy tends to a free rotor's and doesn't grow without limit.", "known_errors": ["In a check against measurements, rev-vdW-DF2 met our marks for enthalpies and temperatures, but missed our mark for changes between like compounds. They're mostly halides, carbonyls, cyclopentadienyls and β-diketonates, with no amide or alkoxide. Some vibrations, single points and gases' shapes were redone after its first scores.", "On 69 measured crystals the enthalpy's mean error was 13% in rev-vdW-DF2, 13% in r²SCAN-D4, 19% in r²SCAN+rVV10 and 11% in PBE0-D4, with biases of +8%, +3%, +17% and +3%. Part of that is the measurements', as two of one compound differ by 13% on average, in the 39 that have several. In rev-vdW-DF2 the change between 92 like pairs was off by 14 kJ/mol (81% of its mean size), with the right sign in 40 of the 53 changes of 10 kJ/mol or more.", "On 29, the kelvins at which a measured pressure is reached were off by 8%, 12%, 8% and 12%, in that order of methods, and the pressures by a mean 1.0, 1.6, 1.0 and 1.7 powers of ten. For the 16 metal-organics, hypothetical packings included, log10 of the calculated pressure over the measured one averaged +1.2, +1.9, +0.1 and +2.4, and 9 M(acac)3's entropies of sublimation were 12 to 20% too high, which r²SCAN+rVV10's high enthalpies offset.", "Hypothetical packings were off by 24% in 25 enthalpies and 15% in 6 temperatures, in rev-vdW-DF2. The worst temperature, ZrBr4's, was off by -44%.", "A second DFT program, our DFT code, repeated 44 early crystals' static energies on the same structures. It differed by a mean 1.5% in r²SCAN+rVV10, but was always lower in rev-vdW-DF2: by 4 to 7% for compounds with carbon, and by up to 18% for halides.", "In small crystals, 680 eV (six tested) or finer grids (five) moved the static energies by 0.6% at most. Another 3 Å on the least vacuum and the mesh's least repeat (eleven) moved them by up to 0.3%, or 2% in SbI3. A larger cell for the vibrations moved six crystals' entropies by up to 1.6%, and their lowest optical modes by up to 7%, but in 39 whose first cell had forces of over 0.04 eV/Å it moved the entropy by up to 6%, and in 17 of those a low mode by 10 to 58%. ", "For a random 30 early molecules of over 35 atoms, a longer search of the gas's shapes, from another seed, gained at most 0.6 kJ/mol (0.3% of the static energy). "], "spin": {"net_unpaired_electrons": "0", "about": "No other spin of the crystal's own molecule was calculated."}, "sublimation": [{"change": "Re(C6H5O)(CO)3, crystal → Re(C6H5O)(CO)3, gas", "static_energy_kJ_per_mol": {"rev-vdW-DF2": 107.4, "r²SCAN-D4": 105.1, "r²SCAN+rVV10": 118.2, "PBE0-D4": 103.9, "range": "14.3 kJ/mol, 13% of their mean size"}, "enthalpy_at_298_K_kJ_per_mol": {"rev-vdW-DF2": 101.4, "r²SCAN-D4": 99.1, "r²SCAN+rVV10": 112.2, "PBE0-D4": 97.9, "range": "14.3 kJ/mol, 14% of their mean size"}, "entropy_at_298_K_and_1_bar_J_per_mol_K": 221, "zero_point_change_kJ_per_mol": -4.2}], "vapour_pressure_over_the_crystal": {"°C": [25, 50, 100, 150], "log10_Pa": {"r²SCAN-D4": [-0.8, 0.5, 2.6, 4.2], "r²SCAN+rVV10": [-3.1, -1.6, 0.8, 2.6], "PBE0-D4": [-0.6, 0.7, 2.8, 4.4]}, "K_at_which_it_is_133_Pa_(1_Torr)": {"rev-vdW-DF2": 368, "r²SCAN-D4": 360, "r²SCAN+rVV10": 408, "PBE0-D4": 355, "range": "53 K, 14% of their mean size"}}, "parts_of_the_first_static_energy_kJ_per_mol": {"parting_the_rigid_molecules_in_rev-vdW-DF2": 109.2, "their_relaxing_in_the_gas_in_rev-vdW-DF2": -1.9, "the_D4_term_of_r²SCAN-D4": 49.8, "the_D4_term_of_PBE0-D4": 89.1}, "in_rev-vdW-DF2": {"mean_bonds_Å": {"measured": {"Re–C": 2.159}, "relaxed_crystal": {"Re–C": 2.168}, "gas": {"Re–C": 2.169}}, "crystal": {"density_g_per_cm3": 2.663, "short_contacts_between_molecules_Å": {"O···H": 2.33, "O···C": 3.05, "C···H": 2.92, "Re···O": 4.12}, "lowest_optical_modes_at_Γ_cm-1": "26 36 37 39 40 41 42 51 52 52 56 58", "space_group": "P2_1/c", "hall_symbol": "-P 2ybc", "cell_Å_and_degrees": [8.109, 11.527, 12.348, 90.0, 128.248, 90.0], "fractional_sites": "Re 0.0014 0.2204 0.1195; O 0.1673 0.3875 0.3628; O 0.2697 0.0212 0.3221; O 0.3381 0.2965 0.0914; O 0.7362 0.4505 0.8029; C 0.1108 0.3240 0.2720; C 0.1714 0.0986 0.2468; C 0.2175 0.2663 0.1081; C 0.7143 0.4227 0.8898; C 0.6705 0.1444 0.0256; C 0.7309 0.1022 0.9446; C 0.6564 0.2672 0.0139; C 0.7530 0.1986 0.8831; C 0.7058 0.3026 0.9245; H 0.6972 0.4895 0.9473; H 0.6447 0.0921 0.0873; H 0.7553 0.0116 0.9334; H 0.6116 0.3255 0.0609; H 0.7965 0.1961 0.8156"}, "gas": {"Re(C6H5O)(CO)3": {"search": "The learned potential OrbMol-v2 relaxed 32 shaken starts, with any groups turned, and no other isomer tried. DFT relaxed the shape that it has in the crystal's start, and the potential's lowest. They ended within 0.3 kJ/mol. One ring was then turned halfway to its next atom and it was relaxed again, which gained under 0.3 kJ/mol, if anything.", "ligand_atoms_at_bonding_distance": "Re has 8 C", "dipole_D": 5.11, "symmetry_within_0.3_Å": {"symmetry_number": 1, "is_chiral": true}, "lowest_modes_cm-1": "26 60 83 86 92 96 113 189 205 311 323 392", "structure_Å": "Re 0.178 0.134 -0.185; O 0.199 -1.949 -2.464; O 2.345 1.814 -1.598; O 2.312 -1.426 1.412; O -1.876 -1.904 2.665; C 0.234 -1.162 -1.603; C 1.547 1.145 -1.069; C 1.528 -0.843 0.777; C -2.122 -1.514 1.530; C -1.560 1.678 -0.349; C -0.845 1.942 0.876; C -2.110 0.370 -0.259; C -0.966 0.804 1.716; C -1.764 -0.182 1.029; H -2.657 -2.164 0.793; H -1.666 2.363 -1.186; H -0.313 2.859 1.114; H -2.713 -0.127 -1.016; H -0.552 0.677 2.713"}}}, "run_times": ["r²SCAN single point on a molecule, to choose its spin, in VASP (19 atoms): 81 s on 16 vCPUs (AMD EPYC).", "rev-vdW-DF2 relaxation of a crystal and its cell in VASP (76 atoms): 1,509 s on 16 vCPUs (AMD EPYC).", "rev-vdW-DF2 force constants of a crystal by finite differences in VASP, 2 runs (152 atoms): 6,720 to 7,047 s each on 16 vCPUs (Intel Xeon).", "phonons and free energies from the force constants, in Phonopy (76 atoms): 2 s on 4 vCPUs (AMD EPYC).", "single points on a crystal, up to r²SCAN+rVV10, in VASP (76 atoms): 735 s on 16 vCPUs (AMD EPYC).", "single points on a crystal, up to PBE0, in VASP (76 atoms): 3,124 s on 16 vCPUs (AMD EPYC).", "rev-vdW-DF2 single point on a molecule in its crystal's shape, in VASP (19 atoms): 79 s on 16 vCPUs (AMD EPYC).", "a search of a molecule's shapes, with the learned potential OrbMol-v2 (19 atoms): 79 s on 8 vCPUs (AMD EPYC).", "rev-vdW-DF2 relaxation of a molecule in VASP, 3 runs (19 atoms): 868 to 1,637 s each on 16 vCPUs (AMD EPYC, Intel Xeon).", "rev-vdW-DF2 force constants of a molecule by finite differences in VASP, 2 runs (19 atoms): 1,460 to 3,564 s each on 16 vCPUs (AMD EPYC).", "single points on a molecule, up to r²SCAN+rVV10, in VASP (19 atoms): 284 s on 16 vCPUs (AMD EPYC).", "single points on a molecule, up to PBE0, in VASP (19 atoms): 179 s on 16 vCPUs (AMD EPYC)."]}